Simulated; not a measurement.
{"formula": "BiMn2O5", "space_group": "Pbam", "property": "relaxed structure and ground state", "method": {"name": "PBE0", "program": "dft", "in_general": "The crystal is relaxed with density functional theory in a plane-wave PAW code, using PBE0, a hybrid functional with a quarter of exact exchange, with spin. DFT starts from a learned potential's guess (PET-MAD or PET-OMat) where that lies near the starting structure, and from the starting structure too where the guess goes far. A few collinear magnetic orders are tried wherever a moment survives, and the relaxation keeps the starting symmetry unless such an order lowers it. All this is at 0 K, for perfectly ordered crystals, without zero-point energy, spin–orbit coupling, a Hubbard U or long-range dispersion forces. Here r²SCAN relaxes each crystal first and searches its magnetic orders. PBE0 then relaxes it again on a coarser k-mesh, and its energy is corrected to the usual mesh by the change that r²SCAN shows between the two. In HSE06, where we tested it, that leaves an error of about 2 meV per atom in an insulator, and up to 20 in a metal. Where both functionals give a crystal no moments and a gap of over 0.15 eV, and r²SCAN shows that the coarser mesh displaces its structure, that is corrected in the same way.", "caveats": ["Spin–orbit coupling, which is left out, may narrow this gap. In our tests on 266 insulators with bismuth, pooled over methods from PBE and r²SCAN to hybrids and G₀W₀, it took 0.45 eV off the gap in the median, and up to 1.7."]}, "caution": "Some of these results are doubtful; see the notes after them.", "structure": {"cell": {"a": 7.603, "b": 8.511, "c": 5.73}, "sites": [["Bi", "4g", 0.1631, 0.3354, 0], ["Mn", "4e", 0, 0, 0.2604], ["Mn", "4h", 0.0922, 0.6493, 0.5], ["O", "4f", 0, 0.5, 0.2861], ["O", "4g", 0.1518, 0.0551, 0], ["O", "4h", 0.1415, 0.0735, 0.5], ["O", "8i", 0.1125, 0.8015, 0.2543]], "relaxed_in": "PBE0", "starting_structure": "a measured one from the Crystallography Open Database", "before_relaxation": {"space_group": "Pbam", "cell": {"a": 7.54, "b": 8.534, "c": 5.766}, "sites": [["Bi", "4g", 0.1597, 0.3357, 0], ["Mn", "4e", 0, 0, 0.262], ["Mn", "4h", 0.093, 0.646, 0.5], ["O", "4f", 0, 0.5, 0.281], ["O", "4g", 0.147, 0.075, 0], ["O", "4h", 0.147, 0.082, 0.5], ["O", "8i", 0.114, 0.824, 0.25]]}}, "values": {"volume_Å3_per_atom": 11.59, "density_g_per_cm3": 7.15, "formation_energy_eV_per_atom": -1.629, "band_gap_eV": 3.65, "least_direct_gap_eV": 3.66, "magnetic_order": "antiferromagnetic", "net_spin_moment_μB_per_formula_unit": 0.0, "largest_atomic_spin_moment_μB": 3.27}, "measured": ["Measured at an unlisted temperature: a = 7.540 Å, b = 8.534 Å and c = 5.766 Å (Niizeki and Wachi, Zeitschrift für Kristallographie 127, 173, 1968; COD 9008146). The relaxed volume is 0.1% smaller. In the measured cell, the relaxed fractional coordinates put every atom within 0.20 Å of its measured place."], "notes_on_the_results": {"notes": ["Relaxed BiMn₂O₅: space group Pbam, 32 atoms in the primitive cell, 11.59 Å³ per atom, 7.15 g/cm³", "Neighbours: Bi has 8 O (6 at 2.26 to 2.49 and 2 at 2.81 Å). Mn1 has 6 O (2 at 1.85, 2 at 1.89 and 2 at 1.94 Å) [MnO₆ octahedron, angles 80 to 98°]. Mn2 has 5 O (2 at 1.90, 2 at 1.92 and 1 at 2.12 Å) [MnO₅ square pyramid]. O1 and O2 have 2 Mn at 1.90 to 1.94 Å (100° apart) and 2 Bi at 2.34 to 2.49 Å. O3 has 3 Mn (2 at 1.85 and 1 at 2.12 Å, the nearest two 96° apart). O4 has 2 Mn at 1.89 and 1.92 Å (124° apart) and 2 Bi at 2.26 and 2.81 Å. The shortest Mn–Mn distance is 2.75 Å, Bi–Mn 3.28 Å and Bi–Bi 3.74 Å.", "DFT ends in this structure both from the starting structure and from a learned potential's guess. Those two relaxations were in r²SCAN, from whose result PBE0 went on.", "Formation energy: −1.629 eV per atom, from rhombohedral Bi (space group R-3m), antiferromagnetic δ-Mn (space group Im-3m, not its usual form) and O₂ molecules.", "Magnetism: antiferromagnetic, with no net moment. Spins are parallel out to 2.75 Å, and opposed in all of the Mn2–Mn2 pairs at 2.90 Å and in all of the Mn1–Mn1 pairs at 2.98 Å. The moments within atomic spheres, whose radii are about 0.4 of each atom's shortest bond and so grow with it, are Mn1 ±2.53, Mn2 ±3.27 μB. r²SCAN searched the magnetic orders from 45 collinear starts, and its best with opposed spins was then relaxed in PBE0, as were parallel spins. In PBE0 it lies 12.2 meV per Mn below them. In r²SCAN itself, the best order with opposed spins lies 25 meV per Mn below parallel spins.", "This order shifts atoms by up to 0.01 Å, which is averaged out in the structure above.", "r²SCAN had relaxed the crystal to 11.55 Å³ per atom.", "Band gap (PBE0): 3.65 eV, indirect. The least direct gap is 3.66 eV. That is in the zone of the magnetic cell, which is twice as large as the crystal's primitive cell and folds its bands. Spin–orbit coupling, which is left out, may narrow this gap. In our tests on 266 insulators with bismuth, pooled over methods from PBE and r²SCAN to hybrids and G₀W₀, it took 0.45 eV off the gap in the median, and up to 1.7. On this structure r²SCAN's gap is 1.77 eV, and direct."]}, "run_times": {"this_calculation": ["The learned potential PET-OMat, first guess at the structure, which DFT may not use (32 atoms): 13 s on 4 vCPUs (AMD EPYC).", "r²SCAN single point, 20 runs (spin-polarised): from 16 s (32 atoms, 12 k-points) to 9.4 min (64 atoms, 64 k-points) on 4 vCPUs, summing to 29 min.", "r²SCAN single point, 40 runs (spin-polarised): from 6 s (32 atoms, 36 k-points, light settings) to 81 s (32 atoms, 120 k-points) on 16 vCPUs, summing to 17 min.", "r²SCAN single point (64 atoms, 64 k-points, spin-polarised): 4 s on one H100 GPU.", "r²SCAN relaxation, 2 runs (32 atoms, spin-polarised, 7 steps): 18 s (24 k-points) and 21 s (48 k-points) on 16 vCPUs (AMD EPYC).", "r²SCAN relaxation, 4 runs (spin-polarised): from 77 s (32 atoms, 24 k-points, 7 steps) to 2.3 min (32 atoms, 24 k-points, 6 steps) on 4 vCPUs (Intel Xeon), summing to 7.9 min.", "r²SCAN relaxation (64 atoms, 18 k-points, spin-polarised, 8 steps): 5 s on one H100 GPU.", "PBE0 single point (64 atoms, 6 k-points, spin-polarised): 94 s on 32 vCPUs (AMD EPYC).", "PBE0 single point (32 atoms, 12 k-points, spin-polarised): 59 s on 16 vCPUs (AMD EPYC).", "PBEsol+U single point, 8 runs (spin-polarised): from 11 s to 18 s (both of those: 32 atoms, 8 k-points) on 4 vCPUs (AMD EPYC), summing to 2.1 min.", "PBEsol+U search for the lowest filling of the orbitals, 2 runs (spin-polarised, light settings): 22 s (32 atoms, 8 k-points) and 57 s (64 atoms, 4 k-points) on 4 vCPUs (AMD EPYC).", "PBE0 single point (64 atoms, 6 k-points, spin-polarised): 8.5 min on 32 vCPUs (AMD EPYC).", "PBE0 single point (32 atoms, 12 k-points, spin-polarised): 4.7 min on 16 vCPUs (AMD EPYC).", "PBE0 relaxation (64 atoms, 6 k-points, spin-polarised, 6 steps): 4.7 min on 32 vCPUs (AMD EPYC).", "PBE0 relaxation (32 atoms, 12 k-points, spin-polarised, 7 steps): 4.5 min on 16 vCPUs (AMD EPYC).", "r²SCAN single point with band energies, 3 runs (64 atoms, 75 k-points, spin-polarised): from 1.9 min (bands at 27 k-points) to 3.4 min (bands at 35 k-points) on 16 vCPUs (AMD EPYC), summing to 8.2 min.", "PBE0 single point with band energies (64 atoms, 8 k-points, bands at 2 k-points, spin-polarised): 3.4 min on 32 vCPUs (AMD EPYC).", "Together these used 22 vCPU-hours and 9 s of an H100."]}}